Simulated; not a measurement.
{"formula": "BaMg3(CO3)4", "space_group": "R32", "property": "point defect", "of": {"defect": "La on Ba's site"}, "method": {"name": "HSE06 supercell at one k-point, with the atoms held where r²SCAN left them after a search in PBEsol, and corrected for its size", "program": "VASP 6.6.1, with our DFT code for the band gap and the permittivities, and pydefect 0.10.1 for the correction"}, "notes": ["Charges from +1 to −3 were calculated, in a supercell of 80 atoms whose images lie 9.6 Å apart. There, at one mean-value k-point, away from Γ, VASP relaxed 19 defect structures with PBEsol, and then, with r²SCAN, the best at each charge that the defect held. A relaxation stops, often at its first step in the second functional, once it is predicted to gain under 4 meV more in the first or 8 meV in the second, and that gain is counted. One that runs out of steps may have up to 50 meV left. The size correction (after Kumagai and Oba) uses a static permittivity of 8 to 20 by axis.", "VASP then ran HSE06 on five of the defect's structures and on the perfect cell, with the atoms held. Those are the states that were stable in r²SCAN or might become so, with any other spin that lay lowest in PBEsol but that neither of the two could hold, and the hybrid hasn't tested any other charge. The valence-band top is the perfect cell's highest level, moved by r²SCAN's step from its k-point to the true top, and the gap of 6.8 eV is HSE06's by our DFT code.", "Where La has a partly filled d or f shell, its levels are less sure, since its structures and spins come from semilocal functionals, and a hybrid too can misplace such a shell.", "The remaining notes are on the crystal's structure and ground state.", "The gap in r²SCAN is typically 20 to 30% too narrow, by our tests."], "caution": "Some of these results are doubtful; see the notes after them.", "values": {"host_band_gap_eV": 6.81, "stable_charges": [1, -1, -2, -3], "further_charges_may_be_stable": true, "transition_levels": [{"charges": "+1/-1", "above_valence_band_eV": 5.12, "below_conduction_band_eV": 1.69}, {"charges": "-1/-2", "above_valence_band_eV": 5.96, "below_conduction_band_eV": 0.85}, {"charges": "-2/-3", "above_valence_band_eV": 6.21, "below_conduction_band_eV": 0.61}]}, "structure": {"cell": {"a": 9.638, "c": 8.128}, "sites": [["Ba", "3a", 0, 0, 0], ["Mg", "9d", 0.5488, 0, 0], ["C", "3b", 0, 0, 0.5], ["C", "9e", 0.4496, 0, 0.5], ["O", "9e", 0.5854, 0, 0.5], ["O", "9e", 0.8659, 0, 0.5], ["O", "18f", 0.0121, 0.2164, 0.2007]], "relaxed_in": "r²SCAN", "starting_structure": "a calculated one from the Alexandria database"}, "ground_state": {"method": "r²SCAN", "program": "our DFT code", "energy_above_hull_meV_per_atom": 36, "magnetic_order": "none"}, "notes_on_the_results": {"notes": ["As the Fermi level rises through the gap, the defect's charge goes from +1 to −1, then −2, then −3. (+1/−1) lies 5.12 eV above the valence-band top and 1.69 eV below the conduction-band bottom. It takes more than one electron at once, but there the charge 0 lies 0.06 eV higher, so near that a negative U isn't shown. (−1/−2) lies 5.96 eV above the valence-band top and 0.85 eV below the conduction-band bottom. (−2/−3) lies 6.21 eV above the valence-band top and 0.61 eV below the conduction-band bottom.", "Counting from the valence-band top, the study from r²SCAN's energies, in the same gap, has (+1/−1) at 4.98 eV; (−1/−2) at 5.84 eV; (−2/−3) at 6.16 eV.", "At a charge of +1, it has 6 O at 2.43 Å and 6 C at 3.07 Å, where Ba had 6 O at 2.60 Å and 6 C at 3.13 Å. At a charge of −1, it has 6 O at 2.33 to 2.65 Å and 5 C at 2.40 to 3.25 Å, where Ba had 6 O at 2.60 Å and 6 C at 3.13 Å (of which 1 C is now 3.38 Å away), and lies 0.4 Å off the site. At a charge of −2, with one unpaired electron and 45% of the atoms' spin on one C, it has 6 O at 2.32 to 2.69 Å and 4 C at 2.40 to 3.15 Å, where Ba had 6 O at 2.60 Å and 6 C at 3.13 Å (of which 2 C are now 3.37 to 3.45 Å away), and lies 0.5 Å off the site. At a charge of −3, it has 6 O at 2.35 to 2.71 Å and 4 C at 2.42 to 3.11 Å, where Ba had 6 O at 2.60 Å and 6 C at 3.13 Å (of which 2 C are now 3.49 Å away), and lies 0.6 Å off the site.", "This La has its usual valence at a charge of +1, so at −1, −2 and −3 the last electrons may be trapped on the host's atoms beside it. Only the nearest neighbours are listed, so longer bonds may be left out.", "In the study in r²SCAN, the last electron at a charge of −2 and −3 is bound hardly more deeply, if at all, than one that traps itself in the perfect crystal, which gains 1.82 eV with its self-interaction avoided. So it may belong or pass to the host, and those charges may not be stable. HSE06 often makes so wide a gap too narrow, by a few tenths of an eV or, in the widest, by over 2 eV, so levels may lie further from one edge or both than is given, and one just inside the true gap may be missed."], "on_the_method": {"known_error": "Twenty donors' levels were 0.13 eV from measured ones on average, but the eight deeper than 0.1 eV were 0.3 off and the worst 1.2."}}, "run_times": {"this_property": ["Our DFT code, r²SCAN single point (20 atoms, 54 k-points): 11 s on 4 vCPUs (AMD EPYC).", "Our DFT code, HSE06 single point with band energies (20 atoms, 3×3×3 k-mesh, bands at 4 k-points): 45 s on 16 vCPUs (AMD EPYC).", "Our DFT code, r²SCAN single point with band energies (20 atoms, 100 k-points, bands at 4 k-points): 13 s on 4 vCPUs (AMD EPYC).", "Our DFT code, r²SCAN DFPT Γ-point phonons, permittivity and Born charges with their ground state (20 atoms, 54 k-points, further k-points of its own for the field's response): 33 s on 16 vCPUs (AMD EPYC).", "pydefect, finite-size charge corrections, 24 runs: 2 to 3 s each on 4 vCPUs, summing to 52 s.", "Its runs, timed or not, include those on the perfect crystal, and the semilocal search for the defect's structures."]}}